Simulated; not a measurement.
{"formula": "Mg2GeS4", "space_group": "I-42m", "property": "lattice thermal conductivity", "of": {"temperature_K": 600}, "method": {"name": "the phonons' Boltzmann equation with three-phonon, four-phonon and isotope scattering, and wave-like tunnelling between branches, on forces from r²SCAN", "program": "The DFT code, phono3py 4.13 and FourPhonon 1.3, with our own scripts for the force constants", "known_error": "In our test of r²SCAN near 300 K on 44 crystals that are bonded in three dimensions, it lay typically 13% above single crystals' measured values and 50% above polycrystals', and one in ten was off by a factor of 2."}, "notes": ["The crystal is taken as perfectly ordered, and any mixing of its elements on one kind of site, as in a solid solution, would usually lower the conductivity, and greatly if their masses differ widely.", "The conductivity is a mean over directions, for the perfect lattice as it is at 0 K, whether or not that survives to this temperature.", "The force constants were fitted to the forces in 148 randomly displaced supercells, with Born charges found by perturbation theory with r²SCAN.", "The strongest bonds set the cubic forces' share, which says little of a loosely held atom.", "The carriers' medians are weighted by the heat that each mode carries, and that of the free path needn't be the product of the other two. These medians follow whichever modes still carry the heat, so more scattering can raise them.", "Branches are counted from the lowest at each wavevector.", "The phonons' mesh has 1,694 wavevectors, and a listed mode's share of the heat is that of all its equivalent wavevectors together. The modes nearest Γ also stand for the longer waves that the mesh misses, so their shares, and those of the lowest frequencies, depend on the mesh. The four-phonon rates are sampled at random, so the lifetime and share of a mode that is scattered mostly that way can be far off.", "Tunnelling between branches is in the conductivity, and is left out of the shares of the heat and of the medians.", "Wavevectors q are in the reciprocal axes of the conventional cell.", "The remaining notes are on the crystal's structure and ground state.", "The gap in r²SCAN is typically 20 to 30% too narrow, by our tests."], "caution": "The crystal's structure or ground state is in some doubt; see the notes after the results.", "values": {"conductivity_W_per_m_K": 3.1, "conductivity_by_axis_W_per_m_K": {"a": 2.8, "b": 2.8, "c": 3.8}, "isotopically_pure_conductivity_W_per_m_K": 3.2, "conductivity_in_100_nm_grains_W_per_m_K": 2.4, "conductivity_by_axis_within_one_100_nm_grain_W_per_m_K": {"a": 2.2, "b": 2.2, "c": 2.8}, "frequency_below_which_heat_is_carried_in_100_nm_grains_cm-1": {"50%": 60, "90%": 202}, "percent_of_heat_by_the_lowest_three_branches_in_100_nm_grains": 72, "lattice_thermal_diffusivity_mm2_per_s": 1.9, "isochoric_heat_capacity_MJ_per_m3_K": 1.66, "heat_carriers": {"median_free_path_nm": 19, "median_speed_km_per_s": 2.5, "median_lifetime_ps": 7.5, "percent_of_heat_capacity_that_carries_half_the_heat": 1.7}, "frequency_below_which_heat_is_carried_cm-1": {"50%": 52, "90%": 155}, "percent_of_heat_by_frequency_cm-1": {"0 to 25": 20, "25 to 50": 29, "50 to 75": 25, "75 to 100": 5, "100 to 125": 5, "125 to 150": 5, "150 to 175": 3, "175 to 200": 1, "200 to 225": 2, "225 to 250": 2, "over 250": 5}, "percent_of_heat_by_branch": {"1": 29, "2": 30, "3": 20, "4": 1, "5": 2, "6": 5, "7 to 21": 14}, "modes_that_carry_the_most_heat": [{"branch": 3, "at": "q = (1/11, 0, 1/7)", "equivalent_wavevectors": 8, "frequency_cm-1": 36, "speed_km_per_s": 4.8, "lifetime_ps": 20, "percent_of_heat": 2.9}, {"branch": 3, "at": "q = (1/11, 0, 0)", "equivalent_wavevectors": 4, "frequency_cm-1": 24, "speed_km_per_s": 4.6, "lifetime_ps": 35, "percent_of_heat": 2.7}, {"branch": 2, "at": "q = (1/11, 0, 0)", "equivalent_wavevectors": 4, "frequency_cm-1": 15, "speed_km_per_s": 3.0, "lifetime_ps": 76, "percent_of_heat": 2.5}, {"branch": 2, "at": "q = (1/11, 0, 1/7)", "equivalent_wavevectors": 8, "frequency_cm-1": 22, "speed_km_per_s": 3.1, "lifetime_ps": 37, "percent_of_heat": 2.3}, {"branch": 3, "at": "q = (0, 0, 1/7)", "equivalent_wavevectors": 2, "frequency_cm-1": 21, "speed_km_per_s": 4.1, "lifetime_ps": 54, "percent_of_heat": 1.6}, {"branch": 1, "at": "q = (2/11, 1/11, 1/7)", "equivalent_wavevectors": 16, "frequency_cm-1": 29, "speed_km_per_s": 2.9, "lifetime_ps": 18, "percent_of_heat": 1.5}, {"branch": 3, "at": "q = (1/11, 1/11, 1/7)", "equivalent_wavevectors": 8, "frequency_cm-1": 45, "speed_km_per_s": 4.6, "lifetime_ps": 12, "percent_of_heat": 1.5}, {"branch": 2, "at": "q = (0, 0, 1/7)", "equivalent_wavevectors": 2, "frequency_cm-1": 16, "speed_km_per_s": 3.1, "lifetime_ps": 82, "percent_of_heat": 1.4}], "heat_capacity_weighted_anharmonic_linewidth_percent_of_frequency": 3.0, "cubic_forces_at_classical_thermal_displacements_percent_of_harmonic": 26, "four_phonon_percent_of_heat_carrying_phonons_scattering": 19, "tunnelling_percent_of_conductivity": 7}, "structure": {"cell": {"a": 5.933, "c": 9.574}, "sites": [["Mg", "4d", 0, 0.5, 0.25], ["Ge", "2a", 0, 0, 0], ["S", "8i", 0.2275, 0.2275, 0.1175]], "relaxed_in": "r²SCAN", "starting_structure": "a calculated one from the Alexandria database"}, "ground_state": {"method": "r²SCAN", "program": "dft", "energy_above_hull_meV_per_atom": 58, "magnetic_order": "none"}, "notes_on_the_results": {"notes": ["The conductivity would be 23% higher without four-phonon scattering, and 1% higher in the relaxation-time approximation.", "Our own correction for the longest sound waves, which phono3py's mesh samples poorly, gives 9% of the conductivity.", "The grains' walls are taken to scatter every phonon. The conductivity in grains includes 0.22 W/(m K) of tunnelling, which was calculated again with the walls' scattering added to the modes' widths. The values by axis within one grain include tunnelling.", "Tunnelling isn't calculated again for the mean values without four-phonon scattering and with one isotope of each element, but is held at 0.22 W/(m K).", "By the fitted force constants, the lowest optical mode at Γ is 104 cm⁻¹, with 80% of its kinetic energy on S and 18% on Mg; and the lowest mode of the waves that double the cell, at q = (1/2, 0, 1/2), is 48 cm⁻¹, with 46% of its kinetic energy on S, 32% on Ge and 22% on Mg. A mode can be low because its atoms are heavy, so these shares needn't show which atom is held most loosely.", "A separate calculation of its harmonic spectrum, by frozen waves, found no imaginary mode at its own wavevectors.", "The remaining notes are on the crystal's structure and ground state.", "The crystal lies 58 meV per atom above another structure of this formula, one from the Materials Project in space group Pnma."]}, "run_times": {"this_property": ["Drawing of randomly displaced supercells: 1 s on 4 vCPUs (AMD EPYC).", "r²SCAN single point, 132 runs: from 6 s (21 atoms, 12 k-points) to 38 s (35 atoms, 9 k-points) on 4 vCPUs, summing to 40 min.", "r²SCAN single point, 20 runs: from 5 s (21 atoms, 32 k-points) to 36 s (35 atoms, 12 k-points) on 16 vCPUs, summing to 3.5 min.", "r²SCAN DFPT permittivity and Born charges with their ground state (7 atoms, 75 k-points, further k-points of its own for the field's response): 13 s on 4 vCPUs (Intel Xeon).", "phono3py and FourPhonon, phonon Boltzmann transport with three-phonon scattering and randomly sampled four-phonon processes, after a fit of force constants to given forces (7 atoms, 1,694 three-phonon q-points): 3.5 min on 16 vCPUs (AMD EPYC).", "Together these used 4.6 vCPU-hours."]}}